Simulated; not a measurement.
{"property": "XPS core-level shifts at a defect", "host": "zinc-blende ZnS", "formula": "ZnS", "space_group": "F-43m", "defect": "Cl on a site of S next to an interstitial H", "symbol": "Cl_S–H_i(0)", "charge": 0, "series": ["Core-level shifts of Cl in zinc-blende ZnS", "Core-level shifts of the host's atoms around a guest on a site of S next to an interstitial H in zinc-blende ZnS"], "method": "Every value is calculated by DFT, and not measured, in the plane-wave PAW program VASP 6.6.1. The cell has 216 sites, on a lattice from r²SCAN in our DFT code, with one mean-value k-point, a cutoff of 320 eV, a finer grid for the density than usual and the PAW files Cl_GW, H, S_GW and Zn. The start is the lowest state of this charge in an earlier search of many sites, shapes and spins, in r²SCAN and HSE06. Its relaxation is in the meta-GGA r²SCAN, as a closed shell. That state's bonds, charges and core levels are used to choose at most three atoms, within 5.5 Å of the defect. On that structure, r²SCAN, the screened hybrid HSE06 and the GGA PBEsol give each one's binding energy as the difference of two total energies (ΔSCF), without and with a whole core hole. Its electron leaves the cell, the valence electrons relax, and the atoms and the other core electrons are held. The hole has no spin, and there is no spin–orbit coupling. Such an energy holds a constant of the PAW file, so only its shift is given, from a reference in the same supercell. Our own code aligns each cell with the perfect one by its far atoms' core levels, and takes out the potential of a charged defect's images, as Kumagai and Oba's point charges (Phys. Rev. B 89, 195205) in the crystal's calculated static permittivity. Bader charges are from critic2, with the smooth valence density summed in the whole density's basins, so they can differ from all-electron ones. The warm-ups start from neutral atoms' density, which in a charged cell draws a harmless warning from VASP's mixer (BRMIX).", "definitions": "A positive shift is to a higher binding energy. It's that between two peaks of one sample, with one Fermi level, in the limit of few defects. A defect that moves the Fermi level also moves all the peaks together, which isn't counted. A charged defect's own potential is counted, with no screening by free carriers or by a nearby defect of the other sign. The initial-state part is from the Kohn–Sham core level in the ground state, and the screening part is the rest, which is negative where the electrons screen the hole better than at the reference. The final state is the one that an SCF with a closed shell reached, and there are no satellites, widths or intensities. Few atoms lie beside a dilute defect, so a shift doesn't show that its peak could be seen. A small v is a vacancy.", "lab_check": "This method missed its lab check, whose mark was a mean miss of 25%. On 36 shifts of a host's atom with one or two known bonds changed, r²SCAN's mean miss was 0.63 eV, or 56% of the measured shifts' mean size (59% in HSE06 and 52% in PBEsol). Of the 34 that were measured at 0.3 eV or more, it gave 33 the right sign and 1 almost no shift, but it gave the smaller shift of Si–H in silicon the wrong sign. All are lines of O, C, Si, Ge or As, so no metal's line was checked, and none was measured at a lone defect in a bulk crystal. They are of the same bond at a surface, at an interface or in a film, where its strain, screening and charge differ. Our shift was too large in 13 of the 14 where our defect was charged (mostly O–H), and too small in 15 of the 22 where it was neutral. On 6 shifts between two forms of a guest, mostly in heavily doped or implanted samples, r²SCAN's mean miss was 2.55 eV (89%), with every sign right. Most of that miss is from two shifts in SiO₂ between forms of opposite charge, which it made about 2.5 times too large.", "known_error": "In our tests in r²SCAN, a cell about twice as large moved 35 shifts at 16 charged defects by a mean 0.02 eV (1.5% of their mean size) and at most 0.08, and 12 shifts at 6 neutral ones by a mean 0.04 eV (6%) and at most 0.15, at a deep defect in silicon. A cutoff of 600 eV with harder PAW files for the light elements moved 20 shifts by a mean 0.01 eV (0.7%). Like atoms' core levels in the perfect cells differ by up to 0.04 eV, and mostly by under 0.01, so a shift of under 0.1 eV means little. Searching 61 defects again, with three times the random moves, found a lower state at 7 of their 183 stable charges (4%).", "notes": ["H has no core level.", "In our tests on a few gas molecules, the frozen core of this PAW file for S made S 2p shifts about 6% larger than all-electron ΔSCF's in PySCF."], "lines": [{"line": "Cl 2p", "atom": "Cl1", "which": "the defect's own Cl", "neighbours_in_r²SCAN": "4 Zn at 2.36 to 2.79 Å", "Bader_charge_in_r²SCAN_e": -0.67, "against": "the line of Cl_S(+1) in the same crystal", "shift_eV": {"r²SCAN": -1.09, "HSE06": -1.11, "PBEsol": -1.03}, "agreement_between_methods": "The three methods agree on the sign. They span 0.08 eV, or 7% of their mean size.", "parts_in_r²SCAN_eV": {"initial_state": -1.18, "screening": 0.09}, "alignment_and_images_included_in_r²SCAN_eV": -0.28, "reference_sites_in_r²SCAN": [{"neighbours": "4 Zn at 2.56 to 2.57 Å", "Bader_charge_e": -0.66}]}, {"line": "Zn 2p", "atom": "Zn3", "which": "the Zn whose bonds the defect changes most, or one of several such, which is on or near a site of its own, 1.7 Å from the nearest part of the defect", "neighbours_in_r²SCAN": "1 H at 1.70 Å, 3 S at 2.33 to 2.48 Å and 1 Cl at 2.79 Å", "Bader_charge_in_r²SCAN_e": 0.95, "against": "the line of Zn in the perfect crystal", "shift_eV": {"r²SCAN": -0.14, "HSE06": -0.11, "PBEsol": -0.16}, "agreement_between_methods": "The three methods agree on the sign. They span 0.05 eV, or 37% of their mean size.", "parts_in_r²SCAN_eV": {"initial_state": -0.2, "screening": 0.06}, "alignment_and_images_included_in_r²SCAN_eV": 0.0, "reference_sites_in_r²SCAN": [{"neighbours": "4 S at 2.33 Å", "Bader_charge_e": 0.94}]}, {"line": "S 2p", "atom": "S10", "which": "of the S at and around the defect, the one with the largest initial-state shift, which is on or near a site of its own, 2.9 Å from the nearest part of the defect", "neighbours_in_r²SCAN": "4 Zn at 2.31 to 2.33 Å", "Bader_charge_in_r²SCAN_e": -0.94, "against": "the line of S in the perfect crystal", "shift_eV": {"r²SCAN": -0.15, "HSE06": -0.15, "PBEsol": -0.14}, "agreement_between_methods": "The three methods agree on the sign. They span 0.01 eV, or 7% of their mean size.", "parts_in_r²SCAN_eV": {"initial_state": -0.14, "screening": -0.01}, "alignment_and_images_included_in_r²SCAN_eV": 0.0, "reference_sites_in_r²SCAN": [{"neighbours": "4 Zn at 2.33 Å", "Bader_charge_e": -0.94}]}], "structure_in_r²SCAN": {"shape": "One Cl lies 0.61 Å from a 4-fold site of S, with 4 Zn at 2.36 to 2.79 Å and 1 H at 2.59 Å. One H lies between the sites, with 2 Zn at 1.70 Å. Those two atoms are 2.59 Å apart.", "largest_force_eV_per_Å": 0.02, "triplet_above_the_closed_shell_at_this_structure_and_k_point_eV": 3.08, "nearest_and_most_shifted_atoms": {"columns": "atom, x, y and z (Å from the defect's middle), Bader charge (e), and initial-state shift (eV; Cl 2p, S 2p and Zn 2p) from its own site in the perfect crystal, or for one of the defect's own atoms from its reference", "rows": ["Cl1 0.000 1.293 -0.001 -0.67 -1.18", "H2 0.000 -1.293 0.001 -0.44 –", "Zn3 1.177 -0.942 1.177 +0.95 -0.20", "Zn4 -1.176 -0.941 -1.176 +0.95 -0.20", "Zn5 -1.511 2.295 1.512 +0.97 +0.17", "Zn6 1.513 2.295 -1.511 +0.97 +0.17", "Zn7 -1.377 -3.378 1.379 +0.95 -0.11", "Zn8 1.379 -3.379 -1.378 +0.95 -0.11", "S9 -2.791 -2.084 0.048 -0.93 -0.14", "S10 -0.046 -2.084 2.793 -0.94 -0.14", "S11 0.048 -2.084 -2.790 -0.93 -0.14", "S12 2.792 -2.084 -0.047 -0.93 -0.14", "S13 0.001 -4.688 0.000 -0.94 -0.03", "S14 -0.010 3.461 -2.759 -0.93 +0.04", "S15 -2.758 3.461 -0.011 -0.93 +0.04", "S16 0.012 3.460 2.759 -0.93 +0.04"]}, "references": {"Cl_S(+1)": "One Cl lies on a 4-fold site of S, with 4 Zn at 2.56 to 2.57 Å."}, "primitive_cell_Å": ["2.6951 -2.6951 0.0000", "-2.6951 0.0000 -2.6951", "2.6951 2.6951 0.0000"], "supercell_matrix": [[-3, 0, 3], [-3, 0, -3], [-3, -6, -3]], "nearest_image_Å": 16.2}, "run_times": ["r²SCAN relaxation in VASP, with core levels and a triplet's single point, 2 runs (216 to 217 atoms): 1,536 to 2,008 s each on 16 vCPUs (AMD EPYC).", "r²SCAN relaxation of the perfect cell in VASP, with core levels (216 atoms): 794 s on 16 vCPUs (Intel Xeon).", "r²SCAN single point in VASP, and its Bader charges in critic2, 3 runs (216 to 217 atoms): 1,267 to 1,462 s each on 16 vCPUs (AMD EPYC, Intel Xeon).", "r²SCAN single points without a core hole and with each, in VASP, from a semilocal warm-up, 4 runs (216 to 217 atoms): 948 to 3,969 s each on 16 vCPUs (AMD EPYC).", "HSE06 single point without a core hole, in VASP, from a semilocal warm-up, 3 runs (216 to 217 atoms): 3,225 to 3,517 s each on 16 vCPUs (AMD EPYC, Intel Xeon).", "HSE06 single point with a core hole, in VASP, from a semilocal warm-up, 6 runs (216 to 217 atoms): 3,399 to 4,597 s each on 16 vCPUs (AMD EPYC, Intel Xeon).", "PBEsol single points without a core hole and with each, in VASP, from a semilocal warm-up, 4 runs (216 to 217 atoms): 1,178 to 1,801 s each on 16 vCPUs (AMD EPYC, Intel Xeon).", "PBEsol single point without a core hole, in VASP, from a semilocal warm-up (216 atoms): 475 s on 16 vCPUs (AMD EPYC)."]}